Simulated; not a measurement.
{"formula": "HgCd3Te4", "space_group": "P-43m", "property": "a calculation that gave no result", "of": {"calculation": "a search for hops corrected by DFT", "settings": {"ion": "Te", "by": "interstitial", "charge": 0, "directions": 1}}, "method": {"name": "a search for hops corrected by DFT, for the crystal as relaxed in r²SCAN+rVV10", "program": "UPET 0.3.1, and the DFT code"}, "notes": ["The remaining notes are on the crystal's structure and ground state.", "The ground state's two gaps alone don't show whether spin–orbit coupling has inverted the bands.", "Without spin–orbit coupling, a narrow gap in r²SCAN+rVV10 of a compound of Sb, Te, Hg or Tl can be too wide as well as too narrow.", "With spin–orbit coupling a gap in r²SCAN+rVV10 is usually too narrow, unless the bands are inverted, so it needn't be nearer the real one than the gap without."], "structure": {"cell": {"a": 6.519}, "sites": [["Hg", "1a", 0, 0, 0], ["Cd", "3c", 0, 0.5, 0.5], ["Te", "4e", 0.2506, 0.2506, 0.2506]], "relaxed_in": "r²SCAN+rVV10", "starting_structure": "an ordered model of a disordered alloy, made by putting other elements into a structure from the Materials Project or the Crystallography Open Database and relaxing it with the learned potential PET-OMat"}, "ground_state": {"method": "r²SCAN+rVV10", "program": "dft", "energy_above_hull_meV_per_atom": 4, "magnetic_order": "none"}, "notes_on_the_results": {"notes": ["No barrier is given for interstitial Te in a neutral cell, since one candidate hop's saddle wasn't reached or wasn't sought, and the learned potential's rough energy halfway along it leaves open that this hop gives a lower path. The search ran in the learned potential PET-MAD, in a supercell of 64 atoms that repeats every 13.0 Å, with the crystal's lattice held. The supercell is neutral, but its interstitial may pass charge to the crystal's bands, and a real one may be charged. As the potential relaxes it in this supercell, without DFT, the interstitial can rest in several forms. Form A is a pair of Te atoms 2.81 Å apart that share one Te site. Form B, which is 0.09 eV higher, is at (0.00, 0.00, 0.29), with 1 Hg at 2.68 Å and 4 Cd at 3.52 to 3.73 Å. Form C, which is 0.14 eV higher, is a pair of Te atoms 2.73 Å apart that share one Te site. In r²SCAN+rVV10, form B is the lowest, and form A is as low and form C is 0.11 eV higher. Energies are counted from the interstitial's lowest form, and the potential's values, in the same supercell, are in brackets. Those, and the lengths of the hops, come from structures that the potential relaxed and DFT didn't. The interstitial's hops calculated in r²SCAN+rVV10 are one from form A to form A, in which 3 atoms move together, by 2.04, 1.57 and 1.57 Å, with its saddle at 0.22 eV (0.24); one from form C to form C, in which 3 atoms move together, by 1.83, 1.41 and 1.41 Å, at 0.30 eV (0.31). For the form that is as low, the lowest interstitial, the form that is 0.11 eV higher, the saddle at 0.30 eV and the saddle at 0.22 eV, DFT's energy is that of a structure which the potential relaxed and DFT didn't. The potential's own energies, on structures that it relaxed and DFT didn't, give 0.31 eV in this supercell. Taken as they stand, DFT's give a path along ⟨110⟩ at 0.30 eV. That figure fails a check, so it may be far off, and doesn't count as a value. DFT starts each form from the potential's structure, and can relax it into another, so two forms with one energy in DFT may have become the same. For such a defect a potential can be much farther from DFT than for a simple ion in a salt. In the supercell the potential has 0.31 eV for the saddle that limits its own easiest path, and on the same structures, with no atom moved, a second potential, PET-OMat, has 0.26 eV."]}, "run_times": {"this_calculation": ["The learned potential PET-MAD, relaxations and nudged elastic bands for an interstitial's hops (65 atoms, at least 11 paths, minima and saddles relaxed again with 257 atoms): 11 min on 16 vCPUs (AMD EPYC).", "The learned potential PET-MAD, finite-difference Hessian to precondition DFT's steps, 5 runs (65 atoms): 67 to 68 s each on 4 vCPUs (AMD EPYC), summing to 5.6 min.", "r²SCAN+rVV10 single point, 5 runs (65 atoms, 4 k-points, spin-polarised): 55 to 79 s each on 16 vCPUs (AMD EPYC), summing to 5.4 min.", "Together these used 4.7 vCPU-hours."]}}